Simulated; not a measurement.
{"formula": "IrCl6F2", "space_group": "P2_1/c", "property": "Bader charges", "method": {"name": "r²SCAN+rVV10, with Bader's analysis of the density", "program": "our DFT code", "known_error": "In our tests on over 100 crystals, our DFT code's and VASP's mean charges of an element differed by 0.01 e in the median, and by about 0.3 e at most, in perchlorates, where our DFT code's match a calculation with all the electrons."}, "notes": ["Sites are numbered by element in the order of the structure's list, and are given only where an element's atoms differ by 0.05 e or more.", "A Bader charge is not an oxidation state: in a salt it's usually smaller, and in an alloy it also counts how the atoms share the space.", "Our own script averages the atoms' charges, and gives any maximum of the density on a bond between two like atoms of a non-metal or metalloid to those atoms.", "The values leave out spin–orbit coupling.", "The remaining notes are on the crystal's structure and ground state.", "DFT overbinds the Cl₃⁻ ion. In our test of the free ion, Cl⁻ and Cl₂ bind by 1.07 eV in CCSD(T), but by 1.50 in r²SCAN and 1.29 in HSE06. So a crystal that holds it can seem more stable than it is, by about that difference for each ion. In our tests on three salts of Br₃⁻ and I₃⁻, which are measured from the solid halogens, r²SCAN and HSE06 differed by under 0.1 eV, against 0.6 to 0.7 for those of F₃⁻.", "Without a U, the gap in r²SCAN+rVV10 of a compound with moments on an open d shell can be several times too narrow.", "The magnetic orders were compared without spin–orbit coupling, which is strong on Ir, and can change which is lowest.", "r²SCAN+rVV10 can choose the wrong magnetic order, or give one to a crystal that really has none."], "caution": "The crystal's structure or ground state is in some doubt; see the notes after the results.", "values": {"mean_charges_e": {"Ir": 1.61, "Cl": -0.08, "F": -0.58}, "charges_of_unlike_sites_e": {"Cl1": -0.06, "Cl2": -0.22, "Cl3": 0.05}, "mean_basin_volumes_Å3": {"Ir": 13.2, "Cl": 24.6, "F": 15.9}}, "structure": {"cell": {"a": 6.623, "b": 6.679, "c": 9.296, "beta": 109.33}, "sites": [["Ir", "2a", 0, 0, 0], ["Cl", "4e", 0.1828, 0.1992, 0.5231], ["Cl", "4e", 0.2972, 0.6833, 0.5032], ["Cl", "4e", 0.4263, 0.1813, 0.7473], ["F", "4e", 0.075, 0.5263, 0.7164]], "relaxed_in": "r²SCAN+rVV10", "starting_structure": "a calculated one from the Alexandria database"}, "ground_state": {"method": "r²SCAN+rVV10", "program": "our DFT code", "energy_above_hull_meV_per_atom": 54, "magnetic_order": "antiferromagnetic", "kind_of_order_is_decided_in_this_method": false}, "notes_on_the_results": {"notes": ["The remaining notes are on the crystal's structure and ground state.", "The magnetic order is undecided, since the lowest states are too close to rank with confidence.", "The gap depends on the order: in r²SCAN+rVV10 and on the same k-points, another state, with a net moment of 1.0 μB per formula unit, has a gap that is 0.09 eV narrower.", "The ground state's band edges weren't searched for again with spin–orbit coupling, so its gap with that may be too wide."]}, "run_times": {"this_property": ["Our DFT code, r²SCAN+rVV10 single point with Bader charges (36 atoms, 48 k-points, spin-polarised): 71 s on 16 vCPUs (Intel Xeon)."]}}